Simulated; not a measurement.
{"formula": "In(NO3)3", "space_group": "Cc", "property": "point defect", "of": {"defect": "F on O's site", "site": ["O", "4a", 0.0424, 0.3321, 0.8116]}, "method": {"name": "HSE06 supercell at one k-point, with the atoms held where r²SCAN left them after a search in PBEsol, and corrected for its size", "program": "VASP 6.6.1, with our DFT code for the band gap and the permittivities, and pydefect 0.10.1 for the correction"}, "notes": ["Only the nearest neighbours are listed, so longer bonds may be left out.", "The remaining notes are on the crystal's structure and ground state.", "The gap in r²SCAN is typically 20 to 30% too narrow, by our tests."], "caution": "Some of these results are doubtful; see the notes after them.", "values": {"host_band_gap_eV": 5.3, "stable_charges": [1, 0, -1], "transition_levels": [{"charges": "+1/0", "above_valence_band_eV": 1.86, "below_conduction_band_eV": 3.44}, {"charges": "0/-1", "above_valence_band_eV": 2.73, "below_conduction_band_eV": 2.57}]}, "structure": {"cell": {"a": 13.713, "b": 7.641, "c": 8.842, "beta": 122.23}, "sites": [["In", "4a", 0, 0.2292, 0], ["N", "4a", 0.0294, 0.4918, 0.7616], ["N", "4a", 0.2309, 0.162, 0.1845], ["N", "4a", 0.4321, 0.4388, 0.6996], ["O", "4a", 0.0424, 0.3321, 0.8116], ["O", "4a", 0.0559, 0.3864, 0.3635], ["O", "4a", 0.1615, 0.0593, 0.0649], ["O", "4a", 0.1908, 0.2958, 0.2156], ["O", "4a", 0.3361, 0.1312, 0.2678], ["O", "4a", 0.3648, 0.3312, 0.5858], ["O", "4a", 0.4074, 0.5103, 0.8023], ["O", "4a", 0.4879, 0.0118, 0.5952], ["O", "4a", 0.5246, 0.4723, 0.7075]], "relaxed_in": "r²SCAN", "starting_structure": "a calculated one from the Alexandria database"}, "ground_state": {"method": "r²SCAN", "program": "our DFT code", "energy_above_hull_meV_per_atom": 0, "magnetic_order": "none"}, "notes_on_the_results": {"notes": ["Charges from +1 to −1 were calculated, in a supercell of 104 atoms whose images lie 11.7 Å apart. There, at one mean-value k-point, away from Γ, VASP relaxed twelve defect structures with PBEsol, and then, with r²SCAN, the best at each charge that the defect held. A relaxation stops, often at its first step in the second functional, once it is predicted to gain under 4 meV more in the first or 8 meV in the second, and that gain is counted. One that runs out of steps may have up to 50 meV left. The size correction (after Kumagai and Oba) uses a static permittivity of 4.3 to 5.6 by axis. Of three sites it is on the one that is lowest at a charge of +1, by 0.26 and 0.47 eV in PBEsol. Its other charges were started only there, and on another site its levels may differ. Of the nine sites that O has, only three were calculated.", "VASP then ran HSE06 on three of the defect's structures and on the perfect cell, with the atoms held. Those are the states that were stable in r²SCAN or might become so, and the hybrid hasn't tested any other charge. The valence-band top is the perfect cell's highest level, moved by r²SCAN's step from its k-point to the true top, and the gap of 5.3 eV is HSE06's by our DFT code.", "As the Fermi level rises through the gap, the defect's charge goes from +1 to 0, then −1. (+1/0) lies 1.86 eV above the valence-band top and 3.44 eV below the conduction-band bottom. (0/−1) lies 2.73 eV above the valence-band top and 2.57 eV below the conduction-band bottom.", "Counting from the valence-band top, the study from r²SCAN's energies, in the same gap, has (+1/0) at 1.91 eV; (0/−1) at 2.76 eV.", "At a charge of +1, it has 1 N at 1.76 Å and 1 In at 2.13 Å, where O had 1 N at 1.28 Å and 1 In at 2.18 Å, and lies 0.5 Å off the site, and one N atom has moved 1.0 Å off its site. At a charge of 0, with one unpaired electron and 72% of the atoms' spin on one N and one O, it has 1 In at 1.99 Å and 1 N at 2.21 Å, where O had 1 N at 1.28 Å and 1 In at 2.18 Å, and lies 0.5 Å off the site, and 2 O atoms have moved 0.6 to 0.8 Å off their sites. At a charge of −1, it has 1 In at 1.97 Å, where O had 1 N at 1.28 Å (of which 1 N is now 2.50 Å away), and lies 0.5 Å off the site, and 2 O atoms have moved 0.7 to 0.9 Å off their sites.", "At a charge of −1, HSE06 leaves a force of 1.3 eV/Å, net of any in the perfect cell, on an atom, so that state might gain up to some tenths of an eV by relaxing.", "HSE06 often makes so wide a gap too narrow, by a few tenths of an eV or, in the widest, by over 2 eV, so levels may lie further from one edge or both than is given, and one just inside the true gap may be missed.", "The remaining notes are on the crystal's structure and ground state.", "The crystal's relaxation moved far from the starting structure."], "on_the_method": {"known_error": "Twenty donors' levels were 0.13 eV from measured ones on average, but the eight deeper than 0.1 eV were 0.3 off and the worst 1.2."}}, "run_times": {"this_property": ["Our DFT code, r²SCAN single point (26 atoms, 3×3×3 k-mesh): 17 s on 4 vCPUs (AMD EPYC).", "Our DFT code, HSE06 single point with band energies (26 atoms, 16 k-points, bands at 1 k-point): 93 s on 16 vCPUs (AMD EPYC).", "Our DFT code, r²SCAN single point with band energies (26 atoms, 60 k-points, bands at 4 k-points): 12 s on 16 vCPUs (AMD EPYC).", "Our DFT code, r²SCAN DFPT Γ-point phonons, permittivity and Born charges with their ground state (26 atoms, 3×3×3 k-mesh, further k-points of its own for the field's response): 82 s on 16 vCPUs (AMD EPYC).", "pydefect, finite-size charge corrections, 13 runs: 2 to 3 s each on 4 vCPUs, summing to 30 s.", "Its runs, timed or not, include those on the perfect crystal, and the semilocal search for the defect's structures."]}}